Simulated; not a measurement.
{"material": "amorphous Si₉₃Ca₇ oxynitride with 51% N", "nominal_atomic_percent": {"Ca": 2.76, "N": 30.9, "O": 29.69, "Si": 36.65}, "how_its_cells_were_made": "The learned potential PET-MAD-S 1.6 cooled 6 melts of about 102 atoms (starting temperature 3900 to 4200 K) at 86 to 92 K/ps, with its pressure corrected to DFT's, to 45% of their starting temperature, and then to 300 K in a few ps. VASP, in r²SCAN+rVV10 without spin, then relaxed each glass's atoms and volume at 0 K. Springs kept the hot anions from pairing. So fast a quench leaves more disorder than a real glass has, and the composition may really crystallise or unmix.", "cell": "Number 5 of 6. One cell's values scatter about the glass's.", "atoms_in_the_cell": {"Ca": 3, "N": 32, "O": 31, "Si": 38}, "structure": {"method": "A learned potential's quench, last relaxed in r²SCAN+rVV10 by our DFT code.", "cubic_cell_side_angstrom": 10.976, "positions_angstrom": {"Ca": [[5.67, 2.08, 5.32], [6.38, 4.2, 2.07], [8.1, 0.56, 8.37]], "N": [[8.04, 7.36, 9.65], [0.45, 6.93, 3.37], [1.11, 2.68, 8.06], [3.3, 10.49, 0.86], [1.91, 10.75, 6.24], [9.37, 2.71, 8.91], [5.53, 5.16, 7.73], [2.33, 8.31, 2.51], [0.15, 2.71, 10.94], [2.12, 3.6, 5.37], [5.15, 8.98, 2.73], [4.6, 9.41, 5.67], [2.09, 2.0, 1.9], [6.81, 6.49, 2.88], [3.44, 8.56, 10.0], [3.45, 10.53, 3.74], [7.28, 9.78, 9.49], [2.62, 1.7, 10.32], [9.42, 3.2, 6.38], [2.87, 5.78, 4.4], [2.1, 8.3, 5.17], [2.9, 10.46, 8.7], [2.7, 4.88, 7.38], [3.65, 1.93, 7.13], [0.5, 6.26, 5.97], [4.33, 3.14, 3.4], [10.67, 9.02, 6.21], [6.13, 6.93, 5.59], [6.91, 2.87, 7.71], [8.94, 7.18, 4.92], [10.3, 0.6, 7.3], [7.99, 2.97, 3.6]], "O": [[3.63, 4.24, 1.15], [8.56, 2.65, 0.85], [0.64, 9.38, 9.53], [8.47, 5.2, 8.07], [10.49, 2.66, 2.63], [10.77, 0.32, 4.63], [9.3, 4.88, 10.57], [0.65, 10.94, 0.65], [4.91, 4.35, 5.39], [4.99, 0.42, 9.96], [4.78, 2.05, 0.99], [4.85, 3.12, 9.54], [7.35, 8.54, 1.15], [6.19, 0.26, 4.32], [7.47, 4.93, 5.29], [1.66, 7.9, 7.84], [8.11, 8.83, 7.04], [0.3, 8.18, 0.75], [2.54, 6.52, 0.52], [5.82, 8.2, 7.92], [5.13, 7.15, 0.77], [1.13, 4.55, 1.64], [1.98, 4.36, 10.07], [9.88, 4.82, 4.23], [4.08, 6.05, 9.56], [6.85, 4.67, 9.99], [8.98, 0.56, 2.6], [10.58, 9.45, 2.83], [3.88, 7.09, 6.96], [9.38, 9.71, 0.01], [8.64, 9.82, 4.63]], "Si": [[2.29, 4.95, 0.57], [5.14, 10.09, 4.11], [10.4, 6.3, 4.57], [4.35, 1.86, 10.39], [3.97, 5.82, 7.98], [2.92, 9.78, 5.19], [2.79, 0.56, 7.44], [1.43, 2.85, 9.77], [0.96, 7.9, 6.38], [3.86, 7.11, 10.75], [10.46, 2.23, 7.55], [1.92, 5.27, 5.85], [0.15, 10.73, 6.14], [8.94, 2.18, 2.44], [8.43, 3.59, 7.73], [0.69, 2.97, 1.61], [3.53, 4.17, 4.44], [0.59, 8.25, 2.33], [8.8, 3.78, 4.85], [8.18, 5.65, 9.63], [6.03, 3.89, 8.75], [9.54, 3.24, 10.57], [7.38, 6.6, 4.44], [3.86, 10.22, 10.17], [3.51, 9.54, 2.33], [2.49, 3.17, 7.01], [2.14, 7.21, 3.85], [2.09, 0.73, 0.74], [6.14, 7.78, 1.95], [9.72, 10.54, 3.64], [2.09, 8.96, 8.96], [3.64, 2.78, 1.95], [5.13, 8.01, 6.47], [5.98, 5.3, 6.12], [10.96, 9.58, 0.01], [7.32, 8.48, 8.45], [8.01, 8.86, 10.69], [9.07, 8.69, 5.74]]}}, "density": {"method": "The volume that VASP's r²SCAN+rVV10 gave after the learned potential's quench.", "known_error": "It was 4% from the measured density (root mean square) in 45 oxide glasses and dense films.", "g_per_cm3": 2.68}, "thermal_conductivity": {"method": "Calculated by the harmonic theory of Allen and Feldman, in r²SCAN+rVV10 without spin, by our plane-wave PAW DFT code. That relaxed the cell's atoms again at its volume, to 0.003 eV/Å, and found its force constants by perturbation theory, at 500 eV and Γ. They were interpolated to 4×4×4 wavevectors, with the long-ranged forces of the Born charges. A mode's diffusivity sums its couplings to the others by the heat flux, and we gave that sum's delta function a Gaussian's standard deviation of 1.6 meV, which is four spacings of the lower half of the modes. The modes have Bose–Einstein statistics, and the structure is frozen at every temperature. Anharmonicity, the long free paths of sound waves, any electrons' heat and a film's interfaces are left out.", "known_error": "It usually reads low, and it failed its check on films. For about 55 bulk oxide glasses at room temperature, it gave a median 0.8 of the measured value, and 0.65 to 1.1 for eight in ten. About a quarter of those were measured as diffusivities, which we multiplied by our own heat capacities. For 19 oxide and nitride films the median was 0.8 too, but that range was 0.5 to 1.6, and it predicted the changes between one laboratory's films no better than assuming none. In–Zn and In–Ga–Zn oxides read 0.45 to 0.75, and no oxide of Hf or Zr could be checked. Other temperatures are nearly unchecked, and the cold values can be much lower still, as Si₃N₄'s was at 100 K.", "at_300_k_w_per_m_k": 1.0, "along_x_y_and_z_at_300_k_w_per_m_k": [0.939, 0.998, 1.07], "by_temperature_w_per_m_k": {"100 K": 0.419, "150 K": 0.633, "200 K": 0.792, "250 K": 0.91, "300 K": 1.0, "400 K": 1.13, "500 K": 1.21, "600 K": 1.26}}, "dielectric_response": {"method": "Perturbation theory in r²SCAN+rVV10 by our DFT code, on a shifted 2×2×2 mesh, with the ions' part from the harmonic modes at Γ. One soft mode can dominate that part in a cell.", "known_error": "These weren't themselves checked against measurements. In 356 oxide cells both constants were a median 2% above those of a method in VASP, whose static constant erred by about 25% against measured oxides. That one was 1.6 to 1.8 times too high for five of nine films with much La or Zr, and only 0.4 to 0.6 of the four highest measured constants, those of Nb₂O₅, SrTa₂O₆, LaLuO₃ and a bismuth borate.", "electronic_dielectric_constant": 3.07, "static_dielectric_constant": 7.87, "mean_born_charges_e": {"Ca": 2.42, "N": -2.18, "O": -1.82, "Si": 3.13}}, "run_times": ["r²SCAN+rVV10 relaxation, perturbation theory with a field and Allen–Feldman sums in our DFT code (104 atoms): 418 s on 16 vCPUs (AMD EPYC)."]}